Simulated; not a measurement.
{"series": "A molecule breaks one of a surface atom's bonds (the etchant: HF; the proton's relay: none; the surface: α-quartz SiO₂(0001) with 9.7 geminal silanols per nm²; the site: 1; the atom's end groups at first: Cl₂; the kind of bond: one to the solid; the earlier steps' gas: HCl)", "what_changes": "the number of earlier steps on that atom", "about": "These values are gathered from the members' own records, and the series may have further members that aren't given here. A pair of members is compared in the methods that have both. The methods disagree on it if two put it in opposite orders, each by more than any stated margin, and it's otherwise too close to tell if one is within that margin. Signs are counted likewise. A percentage is null where the mean size is within the margin. Agreement between methods doesn't show that they're right.", "quantities": [{"quantity": "the barrier from the lowest earlier minimum on the surface to the saddle, in eV", "methods_and_checks": ["Plane-wave PAW DFT on slabs in VASP 6.6.1, with no zero-point terms. A learned potential proposed the structures, r²SCAN+rVV10 converged them, and any other method is a single point on those. Where 17 saddles from the same search were set against experiments, mostly for small molecules on silicon and metals, r²SCAN+rVV10's energy from the gas was off by 0.38 eV on average (70% of their mean size), and too low in 16. Against seven measured activation energies of eliminations from silanes, halodisilanes and germanes in the gas, r²SCAN+rVV10 with zero-point terms was off by 0.18 eV on average (8%), and missed our mark on the changes between like reactions (0.28 eV off, or about 100% of their mean size). On those molecules ωB97M-V (7%) and CCSD(T) (5%) met our marks. The highest step of one atom's removal didn't predict the measured activation energies of eight whole etches of Si and SiO₂, and missed our mark. Three of those, all by halogens or their atoms, had a stage for which no path to a stable product was found, and the other five were off by 0.8 eV on average (about 80%). These checks, and any counts of repeated searches, are from calculations in our DFT code, another code. The quickest 26 of 28 steps that were searched afresh in both codes had the same sort of outcome, though in one a search found only a part of the path. Their r²SCAN+rVV10 barriers and other energies differed by a mean 0.018 eV (under 2%), and by at most 0.05 eV but for two reaction energies (0.13 and 0.28 eV), whose searches probably found different products. The other 2 weren't compared. RPBE has no dispersion term, so can put a state that dispersion binds, as it does a large adsorbed molecule, far too high. The methods' agreement is therefore also counted without it. A value “on a cluster” is a hybrid's on the slab, corrected to the named method on a cluster that is cut from it, and so isn't independent of that hybrid's."], "members": [{"member": "0, (*O)₂SiCl₂, bond to *O (a back bond)", "r²SCAN+rVV10": 1.59, "CCSD(T) on a cluster": 1.87, "HSE06-D3(BJ)": 1.75, "rev-vdW-DF2": 1.56, "RPBE": 1.78, "ωB97M-V on a cluster": 1.75}, {"member": "1, (*O)SiCl₃, bond to *O (a back bond)", "note": "Its own record lists a doubt.", "r²SCAN+rVV10": 1.31, "CCSD(T) on a cluster": 1.57, "HSE06-D3(BJ)": 1.44, "rev-vdW-DF2": 1.24, "RPBE": 1.54, "ωB97M-V on a cluster": 1.44}], "agreement": {"margin": 0.03, "all methods but CCSD(T) on a cluster and RPBE and ωB97M-V on a cluster": {"on_each_member's_sign": {"agree": 2, "disagree": 0}, "on_each_pair's_order": {"agree": 1, "disagree": 0}}, "all methods": {"on_each_member's_sign": {"agree": 2, "disagree": 0}, "on_each_pair's_order": {"agree": 1, "disagree": 0}}, "HSE06-D3(BJ) against r²SCAN+rVV10": {"on_each_member's_sign": {"agree": 2, "disagree": 0}, "on_each_pair's_order": {"agree": 1, "disagree": 0}, "mean_difference": 0.145, "mean_absolute_difference_as_percent_of_the_mean_size": 10.0, "mean_absolute_difference_in_changes_between_members_as_percent_of_their_mean_size": 10.7}, "rev-vdW-DF2 against r²SCAN+rVV10": {"on_each_member's_sign": {"agree": 2, "disagree": 0}, "on_each_pair's_order": {"agree": 1, "disagree": 0}, "mean_difference": -0.05, "mean_absolute_difference_as_percent_of_the_mean_size": 3.4, "mean_absolute_difference_in_changes_between_members_as_percent_of_their_mean_size": 14.3}, "CCSD(T) on a cluster against r²SCAN+rVV10": {"on_each_member's_sign": {"agree": 2, "disagree": 0}, "on_each_pair's_order": {"agree": 1, "disagree": 0}, "mean_difference": 0.27, "mean_absolute_difference_as_percent_of_the_mean_size": 18.6, "mean_absolute_difference_in_changes_between_members_as_percent_of_their_mean_size": 7.1}, "RPBE against r²SCAN+rVV10": {"on_each_member's_sign": {"agree": 2, "disagree": 0}, "on_each_pair's_order": {"agree": 1, "disagree": 0}, "mean_difference": 0.21, "mean_absolute_difference_as_percent_of_the_mean_size": 14.5, "mean_absolute_difference_in_changes_between_members_as_percent_of_their_mean_size": 14.3}, "ωB97M-V on a cluster against r²SCAN+rVV10": {"on_each_member's_sign": {"agree": 2, "disagree": 0}, "on_each_pair's_order": {"agree": 1, "disagree": 0}, "mean_difference": 0.145, "mean_absolute_difference_as_percent_of_the_mean_size": 10.0, "mean_absolute_difference_in_changes_between_members_as_percent_of_their_mean_size": 10.7}}}, {"quantity": "the largest rise on the whole way from the reactants to the products, any desorption included, in eV", "methods_and_checks": ["Plane-wave PAW DFT on slabs in VASP 6.6.1, with no zero-point terms. A learned potential proposed the structures, r²SCAN+rVV10 converged them, and any other method is a single point on those. Where 17 saddles from the same search were set against experiments, mostly for small molecules on silicon and metals, r²SCAN+rVV10's energy from the gas was off by 0.38 eV on average (70% of their mean size), and too low in 16. Against seven measured activation energies of eliminations from silanes, halodisilanes and germanes in the gas, r²SCAN+rVV10 with zero-point terms was off by 0.18 eV on average (8%), and missed our mark on the changes between like reactions (0.28 eV off, or about 100% of their mean size). On those molecules ωB97M-V (7%) and CCSD(T) (5%) met our marks. The highest step of one atom's removal didn't predict the measured activation energies of eight whole etches of Si and SiO₂, and missed our mark. Three of those, all by halogens or their atoms, had a stage for which no path to a stable product was found, and the other five were off by 0.8 eV on average (about 80%). These checks, and any counts of repeated searches, are from calculations in our DFT code, another code. The quickest 26 of 28 steps that were searched afresh in both codes had the same sort of outcome, though in one a search found only a part of the path. Their r²SCAN+rVV10 barriers and other energies differed by a mean 0.018 eV (under 2%), and by at most 0.05 eV but for two reaction energies (0.13 and 0.28 eV), whose searches probably found different products. The other 2 weren't compared. RPBE has no dispersion term, so can put a state that dispersion binds, as it does a large adsorbed molecule, far too high. The methods' agreement is therefore also counted without it. A value “on a cluster” is a hybrid's on the slab, corrected to the named method on a cluster that is cut from it, and so isn't independent of that hybrid's."], "members": [{"member": "0, (*O)₂SiCl₂, bond to *O (a back bond)", "r²SCAN+rVV10": 1.59, "CCSD(T) on a cluster": 1.87, "HSE06-D3(BJ)": 1.75, "rev-vdW-DF2": 1.56, "RPBE": 1.78, "ωB97M-V on a cluster": 1.75}, {"member": "1, (*O)SiCl₃, bond to *O (a back bond)", "note": "Its own record lists a doubt.", "r²SCAN+rVV10": 1.31, "CCSD(T) on a cluster": 1.57, "HSE06-D3(BJ)": 1.44, "rev-vdW-DF2": 1.24, "RPBE": 1.54, "ωB97M-V on a cluster": 1.44}], "agreement": {"margin": 0.03, "all methods but CCSD(T) on a cluster and RPBE and ωB97M-V on a cluster": {"on_each_member's_sign": {"agree": 2, "disagree": 0}, "on_each_pair's_order": {"agree": 1, "disagree": 0}}, "all methods": {"on_each_member's_sign": {"agree": 2, "disagree": 0}, "on_each_pair's_order": {"agree": 1, "disagree": 0}}, "HSE06-D3(BJ) against r²SCAN+rVV10": {"on_each_member's_sign": {"agree": 2, "disagree": 0}, "on_each_pair's_order": {"agree": 1, "disagree": 0}, "mean_difference": 0.145, "mean_absolute_difference_as_percent_of_the_mean_size": 10.0, "mean_absolute_difference_in_changes_between_members_as_percent_of_their_mean_size": 10.7}, "rev-vdW-DF2 against r²SCAN+rVV10": {"on_each_member's_sign": {"agree": 2, "disagree": 0}, "on_each_pair's_order": {"agree": 1, "disagree": 0}, "mean_difference": -0.05, "mean_absolute_difference_as_percent_of_the_mean_size": 3.4, "mean_absolute_difference_in_changes_between_members_as_percent_of_their_mean_size": 14.3}, "CCSD(T) on a cluster against r²SCAN+rVV10": {"on_each_member's_sign": {"agree": 2, "disagree": 0}, "on_each_pair's_order": {"agree": 1, "disagree": 0}, "mean_difference": 0.27, "mean_absolute_difference_as_percent_of_the_mean_size": 18.6, "mean_absolute_difference_in_changes_between_members_as_percent_of_their_mean_size": 7.1}, "RPBE against r²SCAN+rVV10": {"on_each_member's_sign": {"agree": 2, "disagree": 0}, "on_each_pair's_order": {"agree": 1, "disagree": 0}, "mean_difference": 0.21, "mean_absolute_difference_as_percent_of_the_mean_size": 14.5, "mean_absolute_difference_in_changes_between_members_as_percent_of_their_mean_size": 14.3}, "ωB97M-V on a cluster against r²SCAN+rVV10": {"on_each_member's_sign": {"agree": 2, "disagree": 0}, "on_each_pair's_order": {"agree": 1, "disagree": 0}, "mean_difference": 0.145, "mean_absolute_difference_as_percent_of_the_mean_size": 10.0, "mean_absolute_difference_in_changes_between_members_as_percent_of_their_mean_size": 10.7}}}, {"quantity": "the saddle's energy from the gas, in eV", "methods_and_checks": ["Plane-wave PAW DFT on slabs in VASP 6.6.1, with no zero-point terms. A learned potential proposed the structures, r²SCAN+rVV10 converged them, and any other method is a single point on those. Where 17 saddles from the same search were set against experiments, mostly for small molecules on silicon and metals, r²SCAN+rVV10's energy from the gas was off by 0.38 eV on average (70% of their mean size), and too low in 16. Against seven measured activation energies of eliminations from silanes, halodisilanes and germanes in the gas, r²SCAN+rVV10 with zero-point terms was off by 0.18 eV on average (8%), and missed our mark on the changes between like reactions (0.28 eV off, or about 100% of their mean size). On those molecules ωB97M-V (7%) and CCSD(T) (5%) met our marks. The highest step of one atom's removal didn't predict the measured activation energies of eight whole etches of Si and SiO₂, and missed our mark. Three of those, all by halogens or their atoms, had a stage for which no path to a stable product was found, and the other five were off by 0.8 eV on average (about 80%). These checks, and any counts of repeated searches, are from calculations in our DFT code, another code. The quickest 26 of 28 steps that were searched afresh in both codes had the same sort of outcome, though in one a search found only a part of the path. Their r²SCAN+rVV10 barriers and other energies differed by a mean 0.018 eV (under 2%), and by at most 0.05 eV but for two reaction energies (0.13 and 0.28 eV), whose searches probably found different products. The other 2 weren't compared. RPBE has no dispersion term, so can put a state that dispersion binds, as it does a large adsorbed molecule, far too high. The methods' agreement is therefore also counted without it. A value “on a cluster” is a hybrid's on the slab, corrected to the named method on a cluster that is cut from it, and so isn't independent of that hybrid's."], "members": [{"member": "0, (*O)₂SiCl₂, bond to *O (a back bond)", "r²SCAN+rVV10": 1.02, "CCSD(T) on a cluster": 1.34, "HSE06-D3(BJ)": 1.21, "rev-vdW-DF2": 1.02, "RPBE": 1.5, "ωB97M-V on a cluster": 1.2}, {"member": "1, (*O)SiCl₃, bond to *O (a back bond)", "note": "Its own record lists a doubt.", "r²SCAN+rVV10": 0.83, "CCSD(T) on a cluster": 1.17, "HSE06-D3(BJ)": 1.03, "rev-vdW-DF2": 0.83, "RPBE": 1.34, "ωB97M-V on a cluster": 1.03}], "agreement": {"margin": 0.03, "all methods but CCSD(T) on a cluster and RPBE and ωB97M-V on a cluster": {"on_each_member's_sign": {"agree": 2, "disagree": 0}, "on_each_pair's_order": {"agree": 1, "disagree": 0}}, "all methods": {"on_each_member's_sign": {"agree": 2, "disagree": 0}, "on_each_pair's_order": {"agree": 1, "disagree": 0}}, "HSE06-D3(BJ) against r²SCAN+rVV10": {"on_each_member's_sign": {"agree": 2, "disagree": 0}, "on_each_pair's_order": {"agree": 1, "disagree": 0}, "mean_difference": 0.195, "mean_absolute_difference_as_percent_of_the_mean_size": 21.1, "mean_absolute_difference_in_changes_between_members_as_percent_of_their_mean_size": 5.3}, "rev-vdW-DF2 against r²SCAN+rVV10": {"on_each_member's_sign": {"agree": 2, "disagree": 0}, "on_each_pair's_order": {"agree": 1, "disagree": 0}, "mean_difference": 0.0, "mean_absolute_difference_as_percent_of_the_mean_size": 0.0, "mean_absolute_difference_in_changes_between_members_as_percent_of_their_mean_size": 0.0}, "CCSD(T) on a cluster against r²SCAN+rVV10": {"on_each_member's_sign": {"agree": 2, "disagree": 0}, "on_each_pair's_order": {"agree": 1, "disagree": 0}, "mean_difference": 0.33, "mean_absolute_difference_as_percent_of_the_mean_size": 35.7, "mean_absolute_difference_in_changes_between_members_as_percent_of_their_mean_size": 10.5}, "RPBE against r²SCAN+rVV10": {"on_each_member's_sign": {"agree": 2, "disagree": 0}, "on_each_pair's_order": {"agree": 1, "disagree": 0}, "mean_difference": 0.495, "mean_absolute_difference_as_percent_of_the_mean_size": 53.5, "mean_absolute_difference_in_changes_between_members_as_percent_of_their_mean_size": 15.8}, "ωB97M-V on a cluster against r²SCAN+rVV10": {"on_each_member's_sign": {"agree": 2, "disagree": 0}, "on_each_pair's_order": {"agree": 1, "disagree": 0}, "mean_difference": 0.19, "mean_absolute_difference_as_percent_of_the_mean_size": 20.5, "mean_absolute_difference_in_changes_between_members_as_percent_of_their_mean_size": 10.5}}}, {"quantity": "the adsorption energy, in eV", "methods_and_checks": ["Plane-wave PAW DFT on slabs in VASP 6.6.1, with no zero-point terms. A learned potential proposed the structures, r²SCAN+rVV10 converged them, and any other method is a single point on those. Where 17 saddles from the same search were set against experiments, mostly for small molecules on silicon and metals, r²SCAN+rVV10's energy from the gas was off by 0.38 eV on average (70% of their mean size), and too low in 16. Against seven measured activation energies of eliminations from silanes, halodisilanes and germanes in the gas, r²SCAN+rVV10 with zero-point terms was off by 0.18 eV on average (8%), and missed our mark on the changes between like reactions (0.28 eV off, or about 100% of their mean size). On those molecules ωB97M-V (7%) and CCSD(T) (5%) met our marks. The highest step of one atom's removal didn't predict the measured activation energies of eight whole etches of Si and SiO₂, and missed our mark. Three of those, all by halogens or their atoms, had a stage for which no path to a stable product was found, and the other five were off by 0.8 eV on average (about 80%). These checks, and any counts of repeated searches, are from calculations in our DFT code, another code. The quickest 26 of 28 steps that were searched afresh in both codes had the same sort of outcome, though in one a search found only a part of the path. Their r²SCAN+rVV10 barriers and other energies differed by a mean 0.018 eV (under 2%), and by at most 0.05 eV but for two reaction energies (0.13 and 0.28 eV), whose searches probably found different products. The other 2 weren't compared. RPBE has no dispersion term, so can put a state that dispersion binds, as it does a large adsorbed molecule, far too high. The methods' agreement is therefore also counted without it. A value “on a cluster” is a hybrid's on the slab, corrected to the named method on a cluster that is cut from it, and so isn't independent of that hybrid's."], "members": [{"member": "0, (*O)₂SiCl₂, bond to *O (a back bond)", "r²SCAN+rVV10": -0.57, "CCSD(T) on a cluster": -0.53, "HSE06-D3(BJ)": -0.54, "rev-vdW-DF2": -0.53, "RPBE": -0.29, "ωB97M-V on a cluster": -0.55}, {"member": "1, (*O)SiCl₃, bond to *O (a back bond)", "note": "Its own record lists a doubt.", "r²SCAN+rVV10": -0.48, "CCSD(T) on a cluster": -0.4, "HSE06-D3(BJ)": -0.41, "rev-vdW-DF2": -0.42, "RPBE": -0.19, "ωB97M-V on a cluster": -0.41}], "agreement": {"margin": 0.03, "all methods but CCSD(T) on a cluster and RPBE and ωB97M-V on a cluster": {"on_each_member's_sign": {"agree": 2, "disagree": 0}, "on_each_pair's_order": {"agree": 1, "disagree": 0}}, "all methods": {"on_each_member's_sign": {"agree": 2, "disagree": 0}, "on_each_pair's_order": {"agree": 1, "disagree": 0}}, "HSE06-D3(BJ) against r²SCAN+rVV10": {"on_each_member's_sign": {"agree": 2, "disagree": 0}, "on_each_pair's_order": {"agree": 1, "disagree": 0}, "mean_difference": 0.05, "mean_absolute_difference_as_percent_of_the_mean_size": 9.5, "mean_absolute_difference_in_changes_between_members_as_percent_of_their_mean_size": 44.4}, "rev-vdW-DF2 against r²SCAN+rVV10": {"on_each_member's_sign": {"agree": 2, "disagree": 0}, "on_each_pair's_order": {"agree": 1, "disagree": 0}, "mean_difference": 0.05, "mean_absolute_difference_as_percent_of_the_mean_size": 9.5, "mean_absolute_difference_in_changes_between_members_as_percent_of_their_mean_size": 22.2}, "CCSD(T) on a cluster against r²SCAN+rVV10": {"on_each_member's_sign": {"agree": 2, "disagree": 0}, "on_each_pair's_order": {"agree": 1, "disagree": 0}, "mean_difference": 0.06, "mean_absolute_difference_as_percent_of_the_mean_size": 11.4, "mean_absolute_difference_in_changes_between_members_as_percent_of_their_mean_size": 44.4}, "RPBE against r²SCAN+rVV10": {"on_each_member's_sign": {"agree": 2, "disagree": 0}, "on_each_pair's_order": {"agree": 1, "disagree": 0}, "mean_difference": 0.285, "mean_absolute_difference_as_percent_of_the_mean_size": 54.3, "mean_absolute_difference_in_changes_between_members_as_percent_of_their_mean_size": 11.1}, "ωB97M-V on a cluster against r²SCAN+rVV10": {"on_each_member's_sign": {"agree": 2, "disagree": 0}, "on_each_pair's_order": {"agree": 1, "disagree": 0}, "mean_difference": 0.045, "mean_absolute_difference_as_percent_of_the_mean_size": 8.6, "mean_absolute_difference_in_changes_between_members_as_percent_of_their_mean_size": 55.6}}}, {"quantity": "the reaction energy, in eV", "methods_and_checks": ["Plane-wave PAW DFT on slabs in VASP 6.6.1, with no zero-point terms. A learned potential proposed the structures, r²SCAN+rVV10 converged them, and any other method is a single point on those. Where 17 saddles from the same search were set against experiments, mostly for small molecules on silicon and metals, r²SCAN+rVV10's energy from the gas was off by 0.38 eV on average (70% of their mean size), and too low in 16. Against seven measured activation energies of eliminations from silanes, halodisilanes and germanes in the gas, r²SCAN+rVV10 with zero-point terms was off by 0.18 eV on average (8%), and missed our mark on the changes between like reactions (0.28 eV off, or about 100% of their mean size). On those molecules ωB97M-V (7%) and CCSD(T) (5%) met our marks. The highest step of one atom's removal didn't predict the measured activation energies of eight whole etches of Si and SiO₂, and missed our mark. Three of those, all by halogens or their atoms, had a stage for which no path to a stable product was found, and the other five were off by 0.8 eV on average (about 80%). These checks, and any counts of repeated searches, are from calculations in our DFT code, another code. The quickest 26 of 28 steps that were searched afresh in both codes had the same sort of outcome, though in one a search found only a part of the path. Their r²SCAN+rVV10 barriers and other energies differed by a mean 0.018 eV (under 2%), and by at most 0.05 eV but for two reaction energies (0.13 and 0.28 eV), whose searches probably found different products. The other 2 weren't compared. RPBE has no dispersion term, so can put a state that dispersion binds, as it does a large adsorbed molecule, far too high. The methods' agreement is therefore also counted without it. A value “on a cluster” is a hybrid's on the slab, corrected to the named method on a cluster that is cut from it, and so isn't independent of that hybrid's."], "members": [{"member": "0, (*O)₂SiCl₂, bond to *O (a back bond)", "note": "It's to the lowest product found, which is at another bond or site than the path. The path's own is -0.01 eV in r²SCAN+rVV10.", "r²SCAN+rVV10": -0.58, "HSE06-D3(BJ)": -0.36, "rev-vdW-DF2": -0.41, "RPBE": -0.22}, {"member": "1, (*O)SiCl₃, bond to *O (a back bond)", "note": "Its own record lists a doubt.", "r²SCAN+rVV10": -0.44, "CCSD(T) on a cluster": -0.39, "HSE06-D3(BJ)": -0.37, "rev-vdW-DF2": -0.54, "RPBE": -1.75, "ωB97M-V on a cluster": -0.41}], "agreement": {"margin": 0.03, "all methods but RPBE and CCSD(T) on a cluster and ωB97M-V on a cluster": {"on_each_member's_sign": {"agree": 2, "disagree": 0}, "on_each_pair's_order": {"agree": 0, "disagree": 1}}, "all methods": {"on_each_member's_sign": {"agree": 2, "disagree": 0}, "on_each_pair's_order": {"agree": 0, "disagree": 1}}, "HSE06-D3(BJ) against r²SCAN+rVV10": {"on_each_member's_sign": {"agree": 2, "disagree": 0}, "on_each_pair's_order": {"agree": 0, "disagree": 0, "too_close_to_tell": 1}, "mean_difference": 0.145, "mean_absolute_difference_as_percent_of_the_mean_size": 28.4, "mean_absolute_difference_in_changes_between_members_as_percent_of_their_mean_size": 107.1}, "rev-vdW-DF2 against r²SCAN+rVV10": {"on_each_member's_sign": {"agree": 2, "disagree": 0}, "on_each_pair's_order": {"agree": 0, "disagree": 1}, "mean_difference": 0.035, "mean_absolute_difference_as_percent_of_the_mean_size": 26.5, "mean_absolute_difference_in_changes_between_members_as_percent_of_their_mean_size": 192.9}, "RPBE against r²SCAN+rVV10": {"on_each_member's_sign": {"agree": 2, "disagree": 0}, "on_each_pair's_order": {"agree": 0, "disagree": 1}, "mean_difference": -0.475, "mean_absolute_difference_as_percent_of_the_mean_size": 163.7, "mean_absolute_difference_in_changes_between_members_as_percent_of_their_mean_size": 1192.9}}}]}